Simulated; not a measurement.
{"formula": "Sc2Pt3AuSi4", "space_group": "P-4m2", "property": "Mössbauer parameters", "of": {"nucleus": "197Au"}, "method": {"name": "r²SCAN", "program": "dft", "known_error": "Those of linear gold(I) were 11 to 38% too small, and those of square-planar gold(III) up to 1.9 mm/s off, most of all where the measured one is near zero."}, "notes": ["Spin–orbit coupling is left out, which can move the gradients at and beside Pt and Au. In our tests it moved some heavy elements' by next to nothing, and Bi's in Bi₂Se₃ by over half."], "values": {"sites": {"Au": {"isomer_shift_mm_per_s": null, "quadrupole_splitting_mm_per_s": -0.45, "Vzz_1e21_V_per_m2": -4.26, "asymmetry": 0, "Vzz_axis": "along c"}}}, "structure": {"cell": {"a": 4.075, "c": 10.017}, "sites": [["Sc", "2g", 0, 0.5, 0.2501], ["Pt", "1a", 0, 0, 0], ["Pt", "2g", 0, 0.5, 0.6266], ["Au", "1b", 0.5, 0.5, 0], ["Si", "1c", 0.5, 0.5, 0.5], ["Si", "1d", 0, 0, 0.5], ["Si", "2g", 0, 0.5, 0.8579]], "relaxed_in": "r²SCAN", "starting_structure": "a calculated one from the Alexandria database"}, "ground_state": {"method": "r²SCAN", "program": "dft", "energy_above_hull_meV_per_atom": 50, "magnetic_order": "none"}, "notes_on_the_results": {"notes": ["The parameters are for atoms at rest. Velocities are for the γ ray of 77.3 keV. The splitting has the sign of eQVzz, for the ground level's tabulated quadrupole moment Q of +547 mb (Stone, IAEA, INDC(NDS)-0833, 2021).", "At Au the isomer shift comes out as +2.41 mm/s.", "By Löwdin's projections in the DFT code, Au's d orbitals hold 9.54 electrons, and dxy + dx²−y² − (dxz + dyz)/2 − dz² is +0.02, with z along the axis of Vzz. These counts move charge from anions to cations, so they compare only between sites with like neighbours, and to about 0.03 electron. A positive imbalance makes Vzz more positive, but uneven p orbitals, which aren't counted, often outweigh it.", "The isomer shift is against a source in Pt, from the density at the nucleus by a straight line that is fitted to the measured shifts of 12 sites. It misses those by nearly a fifth of their range, so the shift isn't given as a value."]}, "run_times": {"this_property": ["r²SCAN single point with electric field gradients (10 atoms, 2,312 k-points): 2.5 min on 4 vCPUs (Intel Xeon).", "r²SCAN single point with electric field gradients on a coarser k-mesh as a check (10 atoms, 1,152 k-points): 33 s on 4 vCPUs (Intel Xeon).", "r²SCAN single point (10 atoms, 576 k-points): 39 s on 4 vCPUs (AMD EPYC).", "Together these used 15 vCPU-minutes."]}}